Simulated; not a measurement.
{"formula": "Ni3VS4", "space_group": "P-43m", "property": "relaxed structure and formation energy", "method": {"name": "r²SCAN", "program": "dft", "known_error": "On magnetic metals in our tests, it missed measured formation enthalpies by 0.08 eV per atom and volumes by 2% on average. Its competing phases and elements may have used any of our builds. Put on one zero, their energies agreed within 0.13 meV per atom in nine of ten, but about one magnetic run in fifty ended in another state."}, "notes": ["A learned potential took the relaxation's first steps, and DFT finished it. No distortion of lower symmetry was looked for, except any that an order of spins or orbitals brings, so the crystal may be unstable against one.", "The hull is built from a list of measured and predicted phases of these elements, in the same method. Most of those were relaxed by a learned potential and then loosely by DFT, which in a few left the potential's cell as it was.", "In our tests the cohesive energies of 22 transition metals missed by 0.4 eV per atom on average, and a compound carries its elements' errors in proportion.", "The states at the Fermi level are averaged over about 0.1 eV.", "The formation energy is relative to ferromagnetic fcc Ni, bcc V and orthorhombic S₈.", "Our list of phases has no other structure of this formula, so none was compared.", "Without a U, r²SCAN can turn an insulating sulfide or selenide with moments into a metal, as r²SCAN did GaV₄S₈ in our tests, though most such metals had no gap in HSE06 either.", "r²SCAN can give a metal moments that are too large, or that the real one lacks, and can choose the wrong order."], "structure": {"cell": {"a": 5.24}, "sites": [["Ni", "3c", 0, 0.5, 0.5], ["V", "1b", 0.5, 0.5, 0.5], ["S", "4e", 0.2582, 0.2582, 0.2582]], "relaxed_in": "r²SCAN", "before_relaxation": {"source": "a calculated one from the Open Quantum Materials Database", "space_group": "P-43m", "cell": {"a": 5.253}, "sites": [["Ni", "3c", 0, 0.5, 0.5], ["V", "1b", 0.5, 0.5, 0.5], ["S", "4e", 0.2575, 0.2575, 0.2575]]}}, "values": {"formation_energy_eV_per_atom": -0.708, "energy_above_hull_meV_per_atom": 5, "cohesive_energy_eV_per_atom": 4.51, "band_gap_eV": 0.0, "states_at_fermi_level_per_eV_per_atom": 0.3, "unenhanced_sommerfeld_coefficient_mJ_per_K2_per_mol_of_atoms": 0.71, "density_g_per_cm3": 4.1, "volume_Å3_per_atom": 17.98, "magnetic_order": "ferromagnetic", "kind_of_order_is_decided_in_this_method": true, "net_moment_μB_per_formula_unit": 2.97, "dimensions_of_bonding": 3, "is_polar": false, "nearest_neighbours_Å": {"V–S": 2.19, "Ni–S": 2.25}, "neighbours": {"Ni": "4 S at 2.25 Å and 2 V at 2.62 Å [NiS₄ tetrahedron]", "V": "4 S at 2.19 Å and 6 Ni at 2.62 Å [VS₄ tetrahedron]", "S": "1 V at 2.19 Å and 3 Ni at 2.25 Å"}, "shortest_distances_of_other_pairs_Å": {"Ni–Ni": 3.7}, "lowest_mixture_of_other_formulas": [{"formula": "NiS", "space_group": "P6_3/mmc", "share_of_atoms": 0.5, "formation_energy_eV_per_atom": -0.486}, {"formula": "V3S4", "space_group": "C2/m", "share_of_atoms": 0.292, "formation_energy_eV_per_atom": -1.304, "structure_is_from": "the Materials Project"}, {"formula": "Ni3S2", "space_group": "R32", "share_of_atoms": 0.208, "formation_energy_eV_per_atom": -0.432, "structure_is_from": "the Materials Project"}], "energy_above_that_mixture_meV_per_atom": 5}, "notes_on_the_results": {"notes": ["Through its 4 S, Ni shares edges with 2 V, and corners with 8 Ni (Ni–S–Ni 111°). Through its 4 S, V shares edges with 6 Ni.", "The relaxed crystal is itself among the listed phases, one from OQMD."]}, "run_times": {"relaxation_and_ground_state": ["The learned potential PET-OMat, first guess at the structure, which DFT may not use (8 atoms): 13 s on 4 vCPUs (AMD EPYC).", "r²SCAN single point, 8 runs (8 atoms): from 8 s (5×5×5 k-mesh, spin-polarised) to 36 s (500 k-points, spin-polarised, light settings) on 4 vCPUs, summing to 2.2 min.", "r²SCAN single point, 5 runs (16 atoms, spin-polarised): from 12 s (6×6×6 k-mesh, light settings) to 29 s (432 k-points) on 16 vCPUs (AMD EPYC), summing to 96 s.", "r²SCAN relaxation, 2 runs (spin-polarised): 7 s (8 atoms, 7×7×7 k-mesh, 5 steps) and 28 s (16 atoms, 128 k-points, 6 steps) on 16 vCPUs (AMD EPYC).", "r²SCAN single point (16 atoms, 216 k-points, spin-polarised, light settings): 30 s on 16 vCPUs (AMD EPYC).", "r²SCAN single point with band energies (8 atoms, 864 k-points, bands at 78 k-points, spin-polarised): 10 s on 16 vCPUs (AMD EPYC).", "r²SCAN single point with band energies, 2 runs (8 atoms, 864 k-points, spin-polarised): 21 s (bands at 6 k-points) and 22 s (bands at 17 k-points) on 4 vCPUs (AMD EPYC).", "Together these used 58 vCPU-minutes."]}}